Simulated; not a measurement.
{"material": "ZrH on α-Ga₂O₃(0001)", "family": "contacts to zinc oxide and gallium oxide", "design": {"semiconductor": "alpha-Ga2O3", "face": "(0001)", "contact": "ZrH"}, "name": "ZrH on α-Ga₂O₃(0001)", "semiconductor": "alpha-Ga2O3", "semiconductor_face": "(0001)", "contact": "ZrH", "contact_structure": "relaxed from COD 1540981", "contact_space_group": "P4_2/mmc", "spin": "none, so any magnetic order is left out", "terminating_element": null, "segregated_element": null, "method": "Periodic cells of alternating semiconductor and contact, each with two interfaces and its own orientation of the contact, which takes the strain. The learned potential PET-MAD chose each cell's endings and arrangement. Our DFT code then relaxed all but the semiconductor's middle in r²SCAN (PAW, 480 eV). A barrier joins r²SCAN's Fermi level to the bulk's HSE06 band edges through the electrostatic potential in that middle, with spin–orbit coupling in the valence edge. It and the interface energy are means of the cell's two interfaces. The interface energy is against the bulk semiconductor and the strained contact, whose strain energy is the learned potential's, at the chemical potentials given, which are in the middle of any range that is left free, and against the pure element for any added atoms. That with no reservoir has each cell at the potentials that favour it least, of those that the two crystals allow. A relaxation has settled once its forces are under 0.12 eV/Å and the next step promises under 0.03 eV, or once they are under 0.35 eV/Å and two steps have gained under 0.03 eV.", "check_against_measurements": {"summary": "This method failed its comparison with measurements on such contacts. Against published electron barriers of 28 contacts on ZnO and β-Ga₂O₃, it was 0.57 eV off (root mean square), and 0.28 eV too low on average. The difference between two contacts was 0.75 eV off, which is worse than the 0.25 eV of predicting none, as it makes barriers vary with the metal far more than measured ones do. Compounds and interface energies are unchecked. That comparison came before the search was made to favour stoichiometric faces, and a rerun of most of its cases was still worse than predicting none. The calculated gaps of ZnO and β-Ga₂O₃ are only 2.50 and 4.19 eV, against a measured 3.35 (as quoted in Allen's thesis, University of Canterbury, 2008) and 4.88 (as quoted by Mock et al., Physical Review B 96, 245205, 2017), so hole barriers are probably too low. So these values are this method's, and aren't known to be a real contact's.", "properties": {}}, "notes": ["every interface is clean and at 0 K; the search lets the outer 3 to 4 Å of each crystal mix, which for a reactive metal can take up most or all of the contact, as that may be only 11 Å thick", "the search is short and can miss the lowest arrangement, and the barriers have no image lowering or band bending", "the k-mesh is shifted to leave out the zone's centre, so states at a band's very edge aren't sampled; a negative barrier means that the Fermi level lies in the band, and its size is rough", "VASP supplied the band edges' small steps from the k-mesh to the true extrema, and the spin–orbit shift", "in choosing the cells, any more or less O than a stoichiometric face has was priced at whichever end of the semiconductor's range of chemical potentials favours it least"], "caution": "Some of these results are doubtful; see the notes after them.", "electron_barrier_eV": 0.1, "hole_barrier_eV": 4.52, "hse06_band_gap_eV": 4.62, "interface_energy_J_per_m2": -4.68, "interface_energy_with_no_reservoir_J_per_m2": -1.93, "values_are": "means over the cells", "cells_without_a_result": 0, "barrier_standard_error_eV": 0.71, "barrier_standard_error_is": "from the difference between a cell's two interfaces", "chemical_potentials_against_the_elements_eV": {"Ga": -2.59, "O": -1.72, "Zr": -0.49, "H": -0.49}, "cells": [{"contact_face": "(110)", "contact_strains_percent": [0.3, -6.0], "area_angstrom2": 43.0, "formula": "H21Ga36O62Zr23", "electron_barrier_eV": 0.1, "hole_barrier_eV": 4.52, "interface_energy_J_per_m2": -4.68, "rough_electron_barriers_at_the_semiconductors_upper_and_lower_faces_from_the_field_in_its_middle_eV": [0.81, -0.6], "depth_of_the_deepest_atom_whose_bonding_differs_from_the_bulks_angstrom": 3.7, "k_mesh": [6, 4, 1], "largest_force_eV_per_angstrom": 0.371, "relaxation_settled": false, "thickest_mixed_layer_angstrom": 3.0, "contact_atoms": 44, "contact_atoms_over_3.6_angstrom_from_the_semiconductors": 18, "structure_from_the_learned_potential": {"lattice_angstrom": [[4.984, 0.0, 0.0], [0.0, 8.633, 0.0], [1.747, -3.928, 35.629]], "species": ["H", "Zr", "Zr", "Zr", "Zr", "H", "H", "H", "O", "Zr", "Zr", "Zr", "O", "O", "O", "O", "O", "O", "Zr", "Ga", "Ga", "Ga", "O", "O", "O", "O", "O", "O", "Ga", "Ga", "Ga", "Ga", "O", "O", "O", "O", "O", "O", "Ga", "Ga", "Ga", "Ga", "O", "O", "O", "O", "O", "O", "Ga", "Ga", "Ga", "Ga", "O", "O", "O", "O", "O", "O", "Ga", "Ga", "Ga", "Ga", "O", "O", "O", "O", "O", "O", "Ga", "Ga", "Ga", "Ga", "O", "O", "O", "O", "O", "O", "Ga", "Ga", "Ga", "Ga", "O", "O", "O", "O", "O", "O", "Ga", "Ga", "Ga", "Ga", "O", "O", "O", "O", "O", "O", "Ga", "Ga", "Ga", "Ga", "O", "O", "O", "O", "O", "O", "Zr", "Zr", "Zr", "O", "Ga", "H", "H", "H", "H", "Zr", "Zr", "Zr", "Zr", "H", "H", "H", "H", "H", "Zr", "Zr", "Zr", "Zr", "H", "H", "H", "H", "Zr", "Zr", "Zr", "Zr", "H", "H", "H", "H"], "cartesian_positions_angstrom": [[1.364, 2.992, -14.116], [2.628, 8.266, -13.238], [0.132, 6.35, -12.972], [0.113, 1.838, -12.981], [2.634, 4.109, -12.843], [1.423, 7.419, -11.851], [3.888, 7.637, -11.776], [3.886, 5.381, -11.635], [3.879, 2.816, -11.482], [2.44, 1.584, -10.634], [0.302, 4.066, -10.519], [2.617, 6.574, -10.405], [1.666, 8.487, -9.64], [1.507, 2.87, -9.29], [3.818, 4.626, -9.176], [1.288, 5.557, -9.142], [4.028, 7.128, -9.008], [3.712, 1.445, -8.926], [0.089, 0.043, -8.426], [2.336, 4.268, -8.115], [4.83, 5.745, -7.757], [2.635, 1.464, -7.332], [0.762, 7.311, -6.863], [0.828, 1.379, -6.867], [0.871, 4.329, -6.844], [3.183, 5.629, -6.763], [3.254, 3.083, -6.75], [3.491, 8.596, -6.694], [0.038, 2.917, -5.89], [2.442, 7.165, -5.922], [4.954, -0.046, -5.29], [2.524, 4.355, -5.28], [1.72, 8.52, -4.556], [4.229, 1.573, -4.57], [1.537, 2.884, -4.549], [4.248, 4.187, -4.506], [1.711, 5.895, -4.527], [3.989, 7.163, -4.511], [2.492, 1.439, -3.657], [0.0, 5.755, -3.657], [0.0, 2.878, -3.064], [2.492, 7.194, -3.064], [0.757, 4.445, -2.24], [3.249, 2.75, -2.24], [0.979, 1.439, -2.24], [3.249, 0.128, -2.24], [0.757, 7.066, -2.24], [3.471, 5.755, -2.24], [2.492, 4.316, -1.417], [0.0, 0.0, -1.417], [2.492, 1.439, -0.823], [0.0, 5.755, -0.823], [4.228, 1.311, 0.0], [1.736, 3.006, 0.0], [4.005, 4.316, 0.0], [1.736, 5.627, 0.0], [4.228, 7.322, 0.0], [1.513, 8.633, 0.0], [0.0, 2.878, 0.823], [2.492, 7.194, 0.823], [2.492, 4.316, 1.417], [4.984, 8.633, 1.417], [3.249, 5.884, 2.24], [0.757, 4.188, 2.24], [3.471, 2.878, 2.24], [0.757, 1.567, 2.24], [3.249, 8.505, 2.24], [0.979, 7.194, 2.24], [0.0, 5.755, 3.064], [2.492, 1.439, 3.064], [0.0, 2.878, 3.657], [2.492, 7.194, 3.657], [1.732, 2.753, 4.527], [4.233, 4.436, 4.523], [1.518, 5.759, 4.516], [4.218, 7.058, 4.507], [1.739, 0.128, 4.512], [4.01, 1.449, 4.514], [2.494, 4.323, 5.31], [4.981, 8.626, 5.274], [0.001, 5.747, 5.89], [2.493, 1.447, 5.89], [0.751, 7.309, 6.74], [3.475, 0.012, 6.74], [3.261, 5.61, 6.779], [0.763, 1.317, 6.773], [0.985, 4.328, 6.788], [3.249, 3.004, 6.794], [2.491, 7.192, 7.495], [0.014, 2.888, 7.52], [4.972, 0.012, 8.103], [2.511, 4.288, 8.183], [1.716, 8.455, 8.938], [4.011, 7.209, 8.957], [4.177, 1.571, 9.034], [1.76, 5.819, 9.059], [1.546, 2.848, 9.064], [4.259, 4.22, 9.09], [2.439, 1.316, 9.807], [0.029, 5.846, 9.815], [4.934, 2.848, 10.319], [2.545, 7.164, 10.328], [0.895, 7.085, 11.19], [0.955, 1.393, 11.202], [3.251, 0.102, 11.223], [3.636, 5.919, 11.28], [0.813, 4.071, 11.585], [3.486, 2.936, 11.641], [4.886, 8.408, 12.331], [1.822, 2.606, 12.721], [4.244, 4.762, 12.762], [0.616, 1.174, 13.732], [1.698, 6.49, 13.875], [3.085, 1.473, 13.978], [3.163, 3.563, 14.109], [0.604, 3.582, 14.108], [3.645, 8.134, 14.105], [1.987, 0.289, 15.18], [4.348, 6.691, 15.301], [4.443, 2.297, 15.303], [1.88, 4.406, 15.485], [3.115, 7.784, 16.51], [0.596, 5.578, 16.582], [0.674, 1.171, 16.501], [3.138, 5.562, 16.596], [3.185, 1.272, 16.53], [1.855, 6.69, 17.762], [1.88, 2.261, 17.761], [4.372, 4.46, 17.797], [4.405, 0.166, 17.775], [0.648, 7.744, 19.001], [0.625, 3.334, 18.959], [3.117, 7.748, 18.996], [3.131, 3.337, 18.964], [1.866, 0.158, 20.261], [1.873, 4.46, 20.108], [4.388, 6.679, 20.202], [4.371, 2.271, 20.193], [0.628, 1.245, 21.489], [0.653, 5.543, 21.339], [3.121, 1.278, 21.488], [3.107, 5.516, 21.331]]}, "structure_relaxed_in_r2scan": {"lattice_angstrom": [[4.984, 0.0, 0.0], [0.0, 8.633, 0.0], [1.858, -3.567, 35.53]], "species": ["H", "Zr", "Zr", "Zr", "Zr", "H", "H", "H", "O", "Zr", "Zr", "Zr", "O", "O", "O", "O", "O", "O", "Zr", "Ga", "Ga", "Ga", "O", "O", "O", "O", "O", "O", "Ga", "Ga", "Ga", "Ga", "O", "O", "O", "O", "O", "O", "Ga", "Ga", "Ga", "Ga", "O", "O", "O", "O", "O", "O", "Ga", "Ga", "Ga", "Ga", "O", "O", "O", "O", "O", "O", "Ga", "Ga", "Ga", "Ga", "O", "O", "O", "O", "O", "O", "Ga", "Ga", "Ga", "Ga", "O", "O", "O", "O", "O", "O", "Ga", "Ga", "Ga", "Ga", "O", "O", "O", "O", "O", "O", "Ga", "Ga", "Ga", "Ga", "O", "O", "O", "O", "O", "O", "Ga", "Ga", "Ga", "Ga", "O", "O", "O", "O", "O", "O", "Zr", "Zr", "Zr", "O", "Ga", "H", "H", "H", "H", "Zr", "Zr", "Zr", "Zr", "H", "H", "H", "H", "H", "Zr", "Zr", "Zr", "Zr", "H", "H", "H", "H", "Zr", "Zr", "Zr", "Zr", "H", "H", "H", "H"], "cartesian_positions_angstrom": [[1.464, 3.06, -14.146], [2.719, 8.361, -13.207], [0.202, 6.379, -12.977], [0.204, 1.96, -12.938], [2.688, 4.113, -12.813], [1.423, 7.581, -11.886], [3.979, 7.591, -11.814], [3.963, 5.388, -11.555], [3.946, 2.873, -11.415], [2.494, 1.616, -10.647], [0.401, 4.119, -10.469], [2.613, 6.782, -10.471], [1.625, 8.567, -9.603], [1.587, 2.914, -9.22], [4.041, 4.468, -8.946], [1.407, 5.61, -9.108], [4.05, 7.065, -9.003], [3.704, 1.442, -8.874], [0.041, 0.029, -8.423], [2.415, 4.298, -8.11], [4.895, 5.726, -7.73], [2.598, 1.492, -7.35], [0.753, 7.315, -6.812], [0.812, 1.36, -6.818], [0.957, 4.342, -6.749], [3.228, 5.64, -6.707], [3.26, 3.057, -6.659], [3.463, 8.62, -6.661], [0.041, 2.919, -5.889], [2.453, 7.171, -5.916], [4.958, -0.037, -5.309], [2.512, 4.354, -5.291], [1.713, 8.515, -4.511], [4.239, 1.566, -4.515], [1.525, 2.888, -4.494], [4.239, 4.189, -4.468], [1.725, 5.898, -4.482], [3.998, 7.183, -4.472], [2.492, 1.439, -3.657], [0.0, 5.755, -3.657], [0.0, 2.878, -3.064], [2.492, 7.194, -3.064], [0.757, 4.445, -2.24], [3.249, 2.75, -2.24], [0.979, 1.439, -2.24], [3.249, 0.128, -2.24], [0.757, 7.066, -2.24], [3.471, 5.755, -2.24], [2.492, 4.316, -1.417], [0.0, 0.0, -1.417], [2.492, 1.439, -0.823], [0.0, 5.755, -0.823], [4.228, 1.311, 0.0], [1.736, 3.006, 0.0], [4.005, 4.316, 0.0], [1.736, 5.627, 0.0], [4.228, 7.322, 0.0], [1.513, 8.633, 0.0], [0.0, 2.878, 0.823], [2.492, 7.194, 0.823], [2.492, 4.316, 1.417], [4.984, 8.633, 1.417], [3.249, 5.884, 2.24], [0.757, 4.188, 2.24], [3.471, 2.878, 2.24], [0.757, 1.567, 2.24], [3.249, 8.505, 2.24], [0.979, 7.194, 2.24], [0.0, 5.755, 3.064], [2.492, 1.439, 3.064], [0.0, 2.878, 3.657], [2.492, 7.194, 3.657], [1.735, 2.75, 4.473], [4.223, 4.446, 4.477], [1.513, 5.755, 4.473], [4.227, 7.061, 4.474], [1.732, 0.127, 4.464], [4.006, 1.437, 4.468], [2.486, 4.319, 5.315], [4.985, 8.628, 5.295], [-0.01, 5.752, 5.906], [2.498, 1.437, 5.893], [0.765, 7.313, 6.716], [3.47, -0.009, 6.691], [3.234, 5.621, 6.733], [0.759, 1.297, 6.691], [0.978, 4.316, 6.714], [3.25, 3.01, 6.706], [2.496, 7.201, 7.547], [0.007, 2.864, 7.495], [4.984, -0.008, 8.127], [2.483, 4.298, 8.178], [1.718, 8.471, 8.966], [3.995, 7.188, 8.917], [4.196, 1.549, 8.904], [1.693, 5.843, 9.025], [1.515, 2.837, 8.935], [4.25, 4.212, 8.949], [2.501, 1.361, 9.866], [-0.043, 5.807, 9.827], [4.94, 2.871, 10.233], [2.471, 7.121, 10.395], [0.797, 7.054, 11.321], [0.964, 1.484, 11.164], [3.272, 0.008, 11.196], [3.528, 5.766, 11.158], [0.726, 4.178, 11.429], [3.322, 2.678, 11.156], [4.921, 8.681, 12.338], [1.96, 2.942, 12.581], [4.569, 5.316, 12.866], [0.825, 1.562, 13.657], [1.991, 6.895, 13.789], [3.305, 1.785, 13.687], [3.35, 3.973, 13.868], [0.793, 3.997, 14.006], [3.954, 8.69, 14.272], [2.188, 0.689, 15.089], [4.609, 7.151, 15.24], [4.599, 2.694, 15.098], [2.094, 4.812, 15.382], [3.327, 8.182, 16.478], [0.826, 5.979, 16.502], [0.843, 1.633, 16.355], [3.354, 5.986, 16.497], [3.39, 1.709, 16.418], [2.075, 7.065, 17.702], [2.065, 2.693, 17.619], [4.573, 4.859, 17.697], [4.603, 0.639, 17.666], [0.845, 8.176, 18.894], [0.818, 3.734, 18.871], [3.315, 8.202, 18.895], [3.326, 3.74, 18.872], [2.054, 0.608, 20.161], [2.068, 4.881, 20.029], [4.57, 7.097, 20.076], [4.562, 2.66, 20.124], [0.806, 1.629, 21.407], [0.852, 5.987, 21.24], [3.315, 1.656, 21.396], [3.293, 5.97, 21.24]]}}], "notes_on_the_results": {"notes": ["in cell 1 one or more of the contact's atoms have at least four O neighbours, as in their oxide, which the mixed layer's thickness can miss; the barrier is that of this reacted interface", "in cell 1 the two interfaces together hold much more O than the semiconductor's formula gives, as the search could add and remove atoms; a real contact with less O to draw on could have another barrier", "the relaxation of cell 1 stopped before it had settled, so those values aren't a fully relaxed interface's", "at electron barriers under 0.27 eV the Fermi level is inside r²SCAN's own conduction band, whose electrons may hold the barrier up", "in its cell the two crystals have mixed, so the interface isn't abrupt: the barrier there is that of the mixed layer found, and not of the contact's own crystal and face, and the interface energy includes the heat of that reaction, as far as this thin cell and short search let it go", "the search could add or remove atoms at the chemical potentials given, as if from a reservoir, and the interface energy includes what that gained; had the two crystals been their only source, with pure elements left over, the same cells would give −1.93 J/m², or less if those elements reacted in turn"]}, "run_times": ["structure search with the learned potential PET-MAD (142 atoms): 651 s on 16 vCPUs (AMD EPYC).", "r²SCAN relaxation in our DFT code (142 atoms): 856 s on 16 vCPUs (Intel Xeon).", "r²SCAN single point in our DFT code (142 atoms): 602 s on 16 vCPUs (AMD EPYC)."]}